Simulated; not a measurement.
{"formula": "Ra2CaReO6", "space_group": "Fm-3m", "property": "electric field gradients and quadrupole couplings", "method": {"name": "r²SCAN", "program": "dft", "known_error": "In our tests on 74 crystals, none a known magnet or with a U, 83 quadrupole couplings lay typically 10% from the measured ones, but small ones can be far off, and in four salts with nearly degenerate d orbitals Fe's Mössbauer splittings were mostly 1.6 to 3 times too large."}, "notes": ["The gradients are for atoms at rest. Vzz is the tensor's principal value of largest size. A coupling is the size of eQVzz/h, for the isotope's tabulated quadrupole moment Q (Stone, IAEA, INDC(NDS)-0833, 2021).", "Spin–orbit coupling is left out, which can move the gradients at and beside Re. In our tests it moved some heavy elements' by next to nothing, and Bi's in Bi₂Se₃ by over half.", "The gradients are those of the magnetic state, whose order, uneven filling of the orbitals or slight distortion can give a site a gradient or an asymmetry that the structure's symmetry forbids. Where it makes a site's atoms differ, the largest is given. An NQR line leaves out the hyperfine field of that order, which would split it.", "The remaining notes are on the crystal's structure and ground state.", "Nearly all the compounds of Ra from which the hull is built are copies of like elements' compounds, so a missing competing phase is likelier than usual.", "Without a U, r²SCAN can turn an insulating oxide or halide with moments into a metal.", "The magnetic orders were compared without spin–orbit coupling, which is strong on Re, and can change which is lowest.", "r²SCAN can give a metal moments that are too large, or that the real one lacks, and can choose the wrong order."], "caution": "The crystal's structure or ground state is in some doubt; see the notes after the results.", "values": {"sites": {"Ra": {"Vzz_1e21_V_per_m2": 0.0}, "Ca": {"Vzz_1e21_V_per_m2": 0.0}, "Re": {"Vzz_1e21_V_per_m2": 0.0}, "O": {"Vzz_1e21_V_per_m2": 1.83, "asymmetry": 0.0, "Vzz_axis": "along ⟨100⟩ (towards a neighbouring Re)", "isotope": "17O", "quadrupole_coupling_size_MHz": 1.13, "highest_NQR_line_MHz": 0.34}}}, "structure": {"cell": {"a": 8.472}, "sites": [["Ra", "8c", 0.25, 0.25, 0.25], ["Ca", "4a", 0, 0, 0], ["Re", "4b", 0.5, 0.5, 0.5], ["O", "24e", 0.2728, 0, 0]], "relaxed_in": "r²SCAN", "starting_structure": "a guess, made by putting other elements into another crystal's structure, with its cell estimated from like compounds, by learned potentials and a fit to DFT's volumes"}, "ground_state": {"method": "r²SCAN", "program": "dft", "energy_above_hull_meV_per_atom": 0, "magnetic_order": "ferromagnetic"}, "notes_on_the_results": {"notes": ["Among the atoms of O, Vzz lies along 3 different directions.", "By Löwdin's projections, O's p orbital along the axis of Vzz holds 1.61 electrons, and the two across it 1.66 each on average. These counts move charge from anions to cations, so they compare only between sites with like neighbours, and to about 0.03 electron. In our tests an imbalance of under 0.2 electron followed the gradient poorly.", "The remaining notes are on the crystal's structure and ground state.", "The Re ions lie on a symmetry axis and, by a rough count from the net moment, may have their d level partly filled. Uniform strains that split it led to no clearly lower state, but no run started from a Jahn–Teller distortion that alternates from ion to ion. So r²SCAN could have missed a gap that needs such a distortion, or an order of the orbitals or charges."]}, "run_times": {"this_property": ["r²SCAN single point with electric field gradients, 2 runs (10 atoms, spin-polarised): 24 s (11×11×11 k-mesh) and 41 s (14×14×14 k-mesh) on 16 vCPUs (Intel Xeon).", "r²SCAN single point (10 atoms, 864 k-points, spin-polarised): 1.9 min on 4 vCPUs (Intel Xeon).", "Together these used 25 vCPU-minutes."]}}